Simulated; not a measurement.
{"formula": "Na2CaHgF6", "space_group": "R3", "property": "relaxed structure and formation energy", "method": {"name": "r²SCAN", "program": "dft", "known_error": "On oxides and halides in our tests, it missed measured formation enthalpies by 0.07 eV per atom and volumes by 1% on average. Its competing phases and elements may have used any of our builds. Put on one zero, their energies agreed within 0.13 meV per atom in nine of ten, but about one magnetic run in fifty ended in another state."}, "notes": ["A learned potential took the relaxation's first steps, and DFT finished it. No distortion of lower symmetry was looked for, except any that an order of spins or orbitals brings, so the crystal may be unstable against one.", "The values with spin–orbit coupling rest on a further run, with no atom moved. All the others leave it out.", "The hull is built from a list of measured and predicted phases of these elements, in the same method. Most of those were relaxed by a learned potential and then loosely by DFT, which in a few left the potential's cell as it was.", "A label such as Na1 counts that element's sites, in the structure's order.", "The formation energy is relative to bcc Na, fcc Ca, solid Hg and F₂ molecules.", "Our list of phases has no other structure of this formula, so none was compared.", "The gap of a halide in r²SCAN is typically 25 to 35% too narrow, by our tests.", "With spin–orbit coupling a gap in r²SCAN is usually too narrow, so it needn't be nearer the real one than the gap without."], "structure": {"cell": {"a": 5.801, "c": 15.085}, "sites": [["Na", "3a", 0, 0, 0], ["Na", "3a", 0, 0, 0.4969], ["Ca", "3a", 0, 0, 0.7095], ["Hg", "3a", 0, 0, 0.2124], ["F", "9b", 0.0376, 0.672, 0.7715], ["F", "9b", 0.0422, 0.3771, 0.2732]], "relaxed_in": "r²SCAN", "before_relaxation": {"source": "a calculated one from the Alexandria database", "space_group": "R3", "cell": {"a": 5.893, "c": 15.486}, "sites": [["Na", "3a", 0, 0, 0], ["Na", "3a", 0, 0, 0.497], ["Ca", "3a", 0, 0, 0.7089], ["Hg", "3a", 0, 0, 0.2109], ["F", "9b", 0.038, 0.6774, 0.7725], ["F", "9b", 0.0441, 0.3739, 0.2751]]}}, "values": {"formation_energy_eV_per_atom": -2.901, "energy_above_hull_meV_per_atom": 38, "cohesive_energy_eV_per_atom": 3.9, "band_gap_eV": 3.74, "gap_is_direct": false, "least_direct_gap_eV": 3.84, "density_g_per_cm3": 4.54, "volume_Å3_per_atom": 14.65, "magnetic_order": "none", "formation_energy_with_spin_orbit_eV_per_atom": -2.895, "band_gap_with_spin_orbit_eV": 3.61, "least_direct_gap_with_spin_orbit_eV": 3.71, "dimensions_of_bonding": 3, "is_polar": true, "nearest_neighbours_Å": {"Ca–F": 2.23, "Na–F": 2.25, "Hg–F": 2.27}, "neighbours": {"Na1": "6 F (3 at 2.25 and 3 at 2.34 Å) [NaF₆ octahedron, angles 79 to 105°]", "Na2": "6 F (3 at 2.25 and 3 at 2.36 Å) [NaF₆ octahedron, angles 76 to 105°]", "Ca": "6 F (3 at 2.23 and 3 at 2.29 Å) [CaF₆ octahedron, angles 79 to 104°]", "Hg": "6 F (3 at 2.27 and 3 at 2.37 Å) [HgF₆ octahedron, angles 78 to 105°]", "F1": "1 Ca at 2.23 Å, 2 Na at 2.25 and 2.34 Å and 1 Hg at 2.37 Å", "F2": "2 Na at 2.25 and 2.36 Å, 1 Hg at 2.27 Å and 1 Ca at 2.29 Å"}, "shortest_distances_of_other_pairs_Å": {"Na–Hg": 3.2, "Na–Ca": 3.21}, "lowest_mixture_of_other_formulas": [{"formula": "NaF", "space_group": "Fm-3m", "share_of_atoms": 0.4, "formation_energy_eV_per_atom": -2.951, "structure_is_from": "the Materials Project"}, {"formula": "CaHg4F10", "space_group": "I4/m", "share_of_atoms": 0.375, "formation_energy_eV_per_atom": -2.14, "structure_is_by_analogy": true}, {"formula": "CaF2", "space_group": "Fm-3m", "share_of_atoms": 0.225, "formation_energy_eV_per_atom": -4.245, "structure_is_from": "the Materials Project"}], "energy_above_that_mixture_meV_per_atom": 38}, "notes_on_the_results": {"notes": ["Through its 6 F, Na1 shares a face with 1 Hg, edges with 3 Ca, and corners with 6 Na (Na–F–Na 130 to 132°) and 3 Hg. Through its 6 F, Na2 shares a face with 1 Ca, edges with 3 Hg, and corners with 6 Na (Na–F–Na 130 to 132°) and 3 Ca. Through its 6 F, Ca shares a face with 1 Na, edges with 3 Na, and corners with 3 Na and 6 Hg. Through its 6 F, Hg shares a face with 1 Na, edges with 3 Na, and corners with 3 Na and 6 Ca.", "No moments survive from a start with parallel spins.", "The band gap is indirect, from a point near k = (0, 0, 0.86) to Γ. The least direct gap lies at a point near k = (0, 0, 0.14). Here k is in the reciprocal axes of the conventional cell."]}, "run_times": {"relaxation_and_ground_state": ["The learned potential PET-MAD, first guess at the structure, which DFT may not use (10 atoms): 19 s on 4 vCPUs (AMD EPYC).", "r²SCAN single point, 3 runs (10 atoms): from 6 s (50 k-points) to 16 s (4×4×4 k-mesh, spin-polarised) on 4 vCPUs (Intel Xeon), summing to 37 s.", "r²SCAN relaxation (10 atoms, 4×4×4 k-mesh, 6 steps): 12 s on 4 vCPUs (Intel Xeon).", "r²SCAN single point with band energies, 3 runs (10 atoms, 4×4×4 k-mesh): from 12 s (bands at 7 k-points) to 32 s (bands at 81 k-points) on 4 vCPUs (Intel Xeon), summing to 57 s.", "r²SCAN+SOC single point with band energies, 2 runs (10 atoms, 50 k-points): 8 s (bands at 11 k-points) and 11 s (with a search for the band edges over many further k-points) on 16 vCPUs (Intel Xeon).", "Together these used 13 vCPU-minutes."]}}